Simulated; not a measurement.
{"title": "Selective deposition: binding and first reactions of HfCl₄ [hafnium tetrachloride] on bare W(110)", "notation": "A star marks what is bound to the surface.", "series": [{"series": "Selective deposition: HfCl₄ [hafnium tetrachloride] on each surface", "what_changes": "the surface"}, {"series": "Selective deposition: each precursor on bare W(110)", "what_changes": "the precursor"}], "method": {"slab": "The slab was cut from the bulk crystal, with 4 atomic layers. The lowest 2 are held at the bulk's places. For this record DFT relaxed all but the 32 held atoms of the slab's 64 (W₆₄), in a periodic cell of 10.95 by 10.95 Å at 109° (1.13 nm²) that is 25 Å high.", "dft": "Plane-wave PAW DFT in our DFT code, with a cutoff of 510 eV (around which the plane waves fade out), a 3×3 mesh of k-points centred on Γ, Gaussian smearing of 0.2 eV and a dipole correction. Each gas is one molecule in a box, at the same cutoff. Structures were converged on r²SCAN+rVV10's own forces, to 0.03 eV/Å unless a doubt says otherwise, by our optimiser, in which a learned potential only chooses the next point. Each energy is then a single point with a search for lower electronic states, magnetic ones included. The values in optB88-vdW, rev-vdW-DF2 and RPBE are such single points on r²SCAN+rVV10's structures, and not those methods' own minima or saddles. RPBE has no dispersion term, so can put a state that dispersion binds, as it does a large adsorbed molecule, far too high. VASP 6.6.1 repeated r²SCAN+rVV10's single points, with its own PAW datasets and a cutoff of 600 eV.", "search_for_poses": "Poses of the whole molecule were proposed by the learned potential PET-MAD-S 1.6.0 and another learned potential, from 208 starts and by brief heating. DFT relaxed 6 of the lowest. The bound state is the lowest that stayed whole, of those and of the reactions' own starts, and a lower one may exist.", "search_for_reactions": "The sorts of reaction were chosen by rule, from the molecule's groups and the face's sites. Each was searched with the potential PET-MAD (PET-MAD-S 1.6, learned from r²SCAN without spin), with D3(BJ) added, from many docked starts at a few sites of each kind and from the lowest poses, by climbing from half-made bonds and by driving them. DFT followed the likeliest paths of the likeliest sorts, going by their tops and by how firmly their products are held. A product is its own path's, and a lower one may lie at another site. A saddle has a negative curvature in DFT, and was followed down on both sides. No barrier was searched for between the gas, the bound state and a path's own start. A lower path, or another reaction altogether, may exist.", "warnings": "The optimiser's points go through the program's interface for dynamics, which can warn of a trajectory's energy whenever the search jumps to an unrelated structure. A real change of electronic state at a given structure shows against its single point, and is then listed as a doubt.", "states": "All of these are r²SCAN+rVV10's, unless a key names another method. An atom's number is its place in the cell, and a bonded neighbour is any atom within about 1.3 times the sum of the covalent radii, which at a saddle can be a mere contact. Energies count from the surface before the step, with any arriving gas far away. An imaginary wavenumber is from DFT's curvature along a direction that the optimiser's model gave, so its size is a lower limit. Where a molecule has no bound empty level, its LUMO is a state of its box. A d band's centre is taken from 10 eV below the Fermi level to 5 eV above. The dipole is the whole cell's, and is positive where its positive end is on top. Lists of vibrations hold the other atoms still, and so can give a smaller imaginary one. Positions are those of the molecule and the atoms that hold it, with the vacuum along +z."}, "known_errors": ["This method's transition states missed our check against measurements: r²SCAN+rVV10 put 18 of 19, mostly of small molecules on silicon and metals, lower against the gas than experiments do, and was off by 0.38 eV on average (76% of their mean size, or 3.7 decades in a rate at 250 °C), and rev-vdW-DF2 by 0.30 eV (59%). A second check judged r²SCAN+rVV10's mean errors by pass marks that we fixed beforehand. Its measurements are mostly of small molecules, and its desorptions mostly of weakly bound ones, near 200 K. The 55 free-energy barriers to desorption from metals were 22% off, mostly too high, which passes, but is no better than guessing one value for all (rev-vdW-DF2 was 30% off, mostly too low, and misses). Without Au and Ag r²SCAN+rVV10's error is 32%, which would miss. The 31 on bare oxides and graphite were 18% off, which passes (rev-vdW-DF2 was 29% off, and misses). The 20 prefactors of desorption were 1.5 decades off, mostly too high, which only just passes, but is no better than guessing one value for all. The 16 free-energy barriers to a first reaction on metals were 26% off, mostly too low, which misses (rev-vdW-DF2 was 26% off, mostly too low, and misses). The 14 free-energy barriers to a layer's decomposition on metals were 51% off, mostly too high, which misses, and is no better than guessing one value for all (rev-vdW-DF2 was 50% off, and misses). The worst was four times too high, in a perfect layer that left its fragments no free site, and 3 more layers gave no value. The 10 chances that a precursor reacts at a collision were 4.2 decades off, too high in 8, which misses, and is no better than guessing one value for all (rev-vdW-DF2 was 4.0 decades off, too high in 8, and misses). About half of those references are our estimates from the dose that saturates a face, whereas the calculation is for its best site. The 12 chances that H₂ or CH₄ reacts at a collision with a metal were 1.6 decades off, too high in 12, which passes (rev-vdW-DF2 was 1.0 decades off, too high in 10, and passes). The 43 full layers' densities were 27% off, which misses. On metals the outcome was right for 42 of 43 molecules that react on heating, and 18 of 27 that leave whole, which misses. Another 5 of its slowest cases hadn't ended. No rate was checked for a precursor of Mo, Ru or Hf, on a native oxide, or for any precursor on a layer.", "In r²SCAN+rVV10, 39 bound states moved by 0.02 eV on average (1% of the binding), and by 0.2 eV at most. The tops of 34 fastest reactions moved by 0.11 eV (11% of the barrier): four were lower by 0.1 to 0.5 eV, and three were higher, the worst by 0.8 and 1.2 eV. Once a slower reaction's top fell by 0.5 eV, which made it the fastest. Both searches share their potentials and their rules for sites, so they can miss the same path.", "Outside the rates, energies are electronic ones, extrapolated to no smearing, with no zero-point, thermal or entropy terms and no spin–orbit coupling. They hold for this slab and coverage, and the slab's size wasn't varied for this case.", "The face is one ideal slab, without steps, defects or impurities other than any that its description names, and it carries one such molecule in each cell.", "These are calculated steps on ideal slabs, and no forecast of whether or where a film grows, even where the methods agree. A rule that we built on such steps called 22 of 50 published cases of selective deposition rightly (44%), where always saying “no selectivity” gets 25."], "binding": {"value": {"quantity": "adsorption energy, which is negative where it binds. With its sign turned it's the barrier to desorption, if none lies in the way of adsorption", "eV": {"r²SCAN+rVV10": -3.09, "optB88-vdW": -2.7, "rev-vdW-DF2": -2.74, "RPBE": -1.12, "r²SCAN+rVV10 in VASP": -3.11}, "agreement": "The slab's 3 methods with dispersion agree on the sign, and span 0.39 eV, or 13% of r²SCAN+rVV10's value. RPBE, without dispersion, has the same sign as r²SCAN+rVV10."}, "relaxed_poses_above_the_lowest_in_r²SCAN+rVV10_eV": "0.00, 0.05, 0.05, 0.09, 0.13, 0.28. These are the relaxations' own energies, before any search for a lower magnetic state.", "held_by": "4 bonds between its Hf and the face's W and 3 bonds between its Cl and the face's W", "shortest_distances_Å": {"its Hf to the face's W": 2.76, "its Cl to the face's W": 2.51}, "its_most_stretched_bond": "Hf–Cl, by 10%", "states": {"the surface alone": {"bonded_neighbours_Å": {"W49": "10 W at 2.68 to 3.16", "W64": "10 W at 2.68 to 3.16"}, "bader_charges_e": {"W49": -0.06, "W64": -0.06}, "work_function_eV": 4.99, "d_band_centres_from_the_fermi_level_eV": {"W49": -0.2, "W64": -0.2}, "dipole_e_Å": 0.06}, "the free molecule": {"bonded_neighbours_Å": {"Hf65": "Cl69 2.30, Cl66 2.30, Cl68 2.30, Cl67 2.30", "Cl68": "Hf65 2.30"}, "bader_charges_e": {"Hf65": 2.39, "Cl68": -0.6}, "homo_lumo_gap_eV": {"r²SCAN+rVV10": 5.88}}, "the bound molecule": {"bonded_neighbours_Å": {"W49": "Cl68 2.51, 10 W at 2.71 to 3.27, Hf65 3.14", "W64": "10 W at 2.65 to 3.27, Hf65 2.76", "Hf65": "Cl67 2.34, Cl68 2.51, Cl69 2.53, Cl66 2.53, W64 2.76, W49 3.14, W61 3.23, W52 3.23", "Cl68": "W49 2.51, Hf65 2.51"}, "bader_charges_e": {"W49": 0.16, "W64": -0.28, "Hf65": 1.95, "Cl68": -0.64, "sum over the atoms from the gas": -0.65}, "work_function_eV": 5.19, "dipole_e_Å": -0.07}}, "vibrations": {"method": "r²SCAN+rVV10, harmonic, with imaginary wavenumbers written as negative", "moving_atoms": "Cl4Hf", "zero_point_energy_less_the_reactants_eV": 0.02, "wavenumbers_per_cm": [352, 275, 258, 253, 214, 191, 180, 143, 129, 112, 100, 69, 58, 46, 46]}, "positions_Å": "W49 3.68 5.21 12.70; W52 4.54 2.57 12.76; W61 0.91 5.13 12.76; W64 1.80 2.54 12.60; Hf65 2.50 3.53 15.07; Cl66 4.74 2.37 15.25; Cl67 1.50 2.12 16.66; Cl68 3.94 5.58 15.17; Cl69 0.66 5.26 15.25"}, "reactions": [{"sort": "scission of its Hf–Cl bond", "equation": "HfCl₄ → HfCl₃* + Cl*", "reacting_bonds": {"where_the_path's_search_began": "with only the ligand brought to a W atom bonded to ten W", "bonds_to_break": ["Hf65–Cl69"], "pairs_that_the_search_drew_together": ["Cl69–W64"]}, "outcome": "Two saddles were found on the path.", "doubts": ["Some of these results are doubtful; see the notes after them."], "values": [{"quantity": "barrier, from the bound molecule to the highest saddle", "eV": {"r²SCAN+rVV10": 0.07, "optB88-vdW": 0.26, "rev-vdW-DF2": 0.12, "RPBE": 0.49, "r²SCAN+rVV10 in VASP": 0.08}, "agreement": "The slab's 3 methods with dispersion span 0.19 eV, about a value near zero."}, {"quantity": "energy of the highest saddle, from the reactants apart", "eV": {"r²SCAN+rVV10": -3.02, "optB88-vdW": -2.44, "rev-vdW-DF2": -2.62, "RPBE": -0.63, "r²SCAN+rVV10 in VASP": -3.02}, "agreement": "The slab's 3 methods with dispersion agree on the sign, and span 0.58 eV, or 19% of r²SCAN+rVV10's value. RPBE, without dispersion, has the same sign as r²SCAN+rVV10."}, {"quantity": "reaction energy with all the products on the surface, from the reactants apart", "eV": {"r²SCAN+rVV10": -3.06, "optB88-vdW": -2.48, "rev-vdW-DF2": -2.66, "RPBE": -0.66, "r²SCAN+rVV10 in VASP": -3.06}, "agreement": "The slab's 3 methods with dispersion agree on the sign, and span 0.58 eV, or 19% of r²SCAN+rVV10's value. RPBE, without dispersion, has the same sign as r²SCAN+rVV10."}], "notes": ["In the potential, 3 of the 37 paths that were found reached the product with no saddle."], "states": [{"state": "the path's start", "is": "a minimum", "energy_eV": -3.04, "lengths_Å": {"Hf65–Cl69": 2.73, "Cl69–W64": 2.6}, "bonded_neighbours_Å": {"W64": "Cl69 2.60, 10 W at 2.64 to 3.28, Hf65 2.74", "Hf65": "Cl67 2.47, Cl68 2.47, Cl66 2.48, Cl69 2.73, W64 2.74, W49 2.84, W52 3.08, W61 3.12", "Cl69": "W64 2.60, W63 2.67, Hf65 2.73"}, "bader_charges_e": {"W64": -0.05, "Hf65": 1.74, "Cl69": -0.68, "sum over the atoms from the gas": -0.93}, "work_function_eV": 4.43, "dipole_e_Å": 0.41, "other_bonds_since_the_reactants": "W49–Hf65, W49–Cl67, W52–Hf65, W52–Cl66, W61–Hf65, W61–Cl68, W63–Cl69 and W64–Hf65 formed"}, {"state": "saddle 1", "is": "a saddle", "energy_eV": -3.02, "lengths_Å": {"Hf65–Cl69": 3.27, "Cl69–W64": 2.6}, "imaginary_wavenumber_per_cm": 46, "bonded_neighbours_Å": {"W64": "Cl69 2.60, 10 W at 2.67 to 3.26, Hf65 2.79", "Hf65": "Cl66 2.44, Cl68 2.46, Cl67 2.53, W49 2.76, W64 2.79, W61 3.04, W52 3.13", "Cl69": "W63 2.51, W64 2.60, W59 2.63"}, "bader_charges_e": {"W64": -0.05, "Hf65": 1.67, "Cl69": -0.67, "sum over the atoms from the gas": -1.0}, "work_function_eV": 4.35, "dipole_e_Å": 0.46, "other_bonds_since_the_reactants": "W49–Hf65, W49–Cl67, W52–Hf65, W52–Cl66, W59–Cl69, W61–Hf65, W61–Cl68 and W63–Cl69 formed"}, {"state": "intermediate 1", "is": "a minimum", "energy_eV": -3.03, "lengths_Å": {"Hf65–Cl69": 3.4, "Cl69–W64": 2.61}, "other_bonds_since_the_reactants": "W49–Hf65, W49–Cl67, W50–Cl67, W52–Hf65, W52–Cl66, W59–Cl69, W61–Hf65, W61–Cl68 and 2 more formed"}, {"state": "saddle 2", "is": "a saddle", "energy_eV": -3.02, "lengths_Å": {"Hf65–Cl69": 3.43, "Cl69–W64": 2.61}, "imaginary_wavenumber_per_cm": 64, "bonded_neighbours_Å": {"W64": "Cl69 2.61, 10 W at 2.70 to 3.24, Hf65 2.80", "Hf65": "Cl66 2.44, Cl68 2.45, Cl67 2.88, W49 2.70, W64 2.80, W61 3.04, W52 3.09", "Cl69": "W63 2.49, W59 2.59, W64 2.61"}, "bader_charges_e": {"W64": -0.04, "Hf65": 1.58, "Cl69": -0.66, "sum over the atoms from the gas": -1.11}, "work_function_eV": 4.29, "dipole_e_Å": 0.49, "other_bonds_since_the_reactants": "W49–Hf65, W49–Cl67, W50–Cl67, W52–Hf65, W52–Cl66, W54–Cl67, W59–Cl69, W61–Hf65 and 2 more formed, and Hf65–Cl67 parted"}, {"state": "the path's end", "is": "a minimum", "energy_eV": -3.06, "lengths_Å": {"Hf65–Cl69": 3.32, "Cl69–W64": 2.63}, "bonded_neighbours_Å": {"W64": "Cl69 2.63, 10 W at 2.69 to 3.23, Hf65 2.73", "Hf65": "Cl66 2.44, Cl68 2.44, W49 2.73, W64 2.73, W61 3.05, W52 3.05", "Cl69": "W63 2.49, W59 2.59, W64 2.63"}, "bader_charges_e": {"W64": -0.07, "Hf65": 1.53, "Cl69": -0.66, "sum over the atoms from the gas": -1.16}, "work_function_eV": 4.27, "dipole_e_Å": 0.5, "other_bonds_since_the_reactants": "W49–Hf65, W49–Cl67, W50–Cl67, W52–Hf65, W52–Cl66, W54–Cl67, W59–Cl69, W61–Hf65 and 3 more formed, and Hf65–Cl67 parted"}], "vibrations_at_its_top": {"method": "r²SCAN+rVV10, harmonic, with imaginary wavenumbers written as negative", "moving_atoms": "Cl4Hf", "zero_point_energy_less_the_reactants_eV": 0.01, "wavenumbers_per_cm": [298, 282, 241, 226, 175, 153, 148, 139, 135, 129, 95, 92, 70, 65, -20]}, "positions_Å": {"saddle 1": "W49 3.69 5.21 12.65; W52 4.56 2.61 12.76; W59 -0.01 0.02 12.66; W61 0.89 5.11 12.73; W63 2.79 -0.04 12.67; W64 1.78 2.56 12.63; Hf65 2.68 3.94 14.88; Cl66 4.57 2.48 15.39; Cl67 3.73 6.23 15.02; Cl68 0.57 5.12 15.34; Cl69 1.51 0.90 14.61", "the path's end": "W49 3.70 5.18 12.65; W50 2.68 7.80 12.65; W52 4.56 2.61 12.76; W54 5.50 7.73 12.64; W59 -0.03 0.02 12.64; W61 0.91 5.13 12.76; W63 2.79 -0.06 12.65; W64 1.78 2.57 12.65; Hf65 2.74 3.88 14.85; Cl66 4.61 2.41 15.39; Cl67 3.98 6.92 14.59; Cl68 0.86 5.34 15.39; Cl69 1.49 0.82 14.59"}, "notes_on_the_results": {"doubts": ["By the path's end, W49–Hf65, W49–Cl67, W50–Cl67, W52–Hf65, W54–Cl67, W61–Hf65 and W64–Hf65 formed, and Hf65–Cl67 parted too. The energies include that."]}}], "rates": {"about": "Rates are by transition-state theory, from each named method's energies on r²SCAN+rVV10's structures, with a value for each temperature. The spread is the range of the methods' logarithms. rev-vdW-DF2 and optB88-vdW are close kin, so their agreement shows little. Gases are ideal, with their translation, rigid rotation, symmetry number and spin. Calculated vibrations are r²SCAN+rVV10's harmonic ones, of the whole molecule and of the surface's light atoms that it engages. A small imaginary one counts as real, and any under 50 cm⁻¹ is raised to that. Every site is taken to cover 0.2 nm², to match the calculated one, to ignore its neighbours and to trap each molecule that strikes it while it's empty. Desorption follows from that by detailed balance. “At once” marks a constant over kT/h, about 10¹³ s⁻¹, where this theory fails and no spread is given. A reaction's rate is how fast an unreacted site is converted for good, if that were its only reaction. A product can fall back until its by-product leaves, or until a further step uses it up, which is assumed to take a second. Only the time that a site spends unreacted is counted, so a rate can exceed that step's. The rate includes the wait for a molecule, so it can't exceed the collisions, and methods that all reach that limit may still differ on the barrier. Tunnelling, other conformers and a weakly bound molecule's free gliding are left out, so the spread isn't the whole error. These are single steps on an ideal face, and not rates of growth.", "celsius": [150, 250, 350, 450], "gas_pressure_Pa": 10, "log10_collisions_with_a_site_per_second": [4.2, 4.1, 4.1, 4.0], "the_whole_molecule": {"vibrations": "calculated", "entropy_of_adsorption_J_per_mol_K_at_250_C_and_1_bar": -182, "desorption": {"log10_prefactor_per_second_at_250_C": 17.4, "arrhenius_activation_energy_eV_at_250_C": {"r²SCAN+rVV10": 2.98, "rev-vdW-DF2": 2.63, "optB88-vdW": 2.6}, "log10_rate_constant_per_second": {"r²SCAN+rVV10": [-18.1, -11.3, -6.7, -3.4], "rev-vdW-DF2": [-14.0, -8.0, -3.9, -1.0], "optB88-vdW": [-13.5, -7.6, -3.6, -0.7], "spread": [4.6, 3.7, 3.1, 2.7]}}, "log10_share_of_sites_taken_if_it_did_not_react": {"r²SCAN+rVV10": [0.0, 0.0, 0.0, 0.0], "rev-vdW-DF2": [0.0, 0.0, 0.0, 0.0], "optB88-vdW": [0.0, 0.0, 0.0, 0.0], "spread": [0.0, 0.0, 0.0, 0.0]}}, "reactions": [{"equation": "HfCl₄ → HfCl₃* + Cl*", "note": "By r²SCAN+rVV10 at 150 °C its product mostly falls back, so its rate rests on the assumed further step, and would be higher if that is quicker, as when its parts move apart on the metal or one of them desorbs.", "vibrations": "calculated", "over_its_transition_state_from_the_bound_molecule": {"log10_prefactor_per_second_at_250_C": 12.2, "arrhenius_activation_energy_eV_at_250_C": {"r²SCAN+rVV10": 0.07, "rev-vdW-DF2": 0.12, "optB88-vdW": 0.26}, "log10_rate_constant_per_second": {"r²SCAN+rVV10": [11.4, 11.5, 11.7, 11.7], "rev-vdW-DF2": [10.8, 11.0, 11.2, 11.4], "optB88-vdW": [9.1, 9.7, 10.1, 10.4], "spread": [2.3, 1.8, 1.6, 1.3]}}, "log10_reverse_rate_constant_per_second": {"r²SCAN+rVV10": [12.2, 12.2, 12.3, 12.3], "rev-vdW-DF2": [12.1, 12.2, 12.2, 12.3], "optB88-vdW": [12.2, 12.3, 12.3, 12.4], "spread": [0.1, 0.1, 0.1, 0.1]}, "log10_rate_of_first_reaching_its_product_per_site_per_second": {"r²SCAN+rVV10": [4.2, 4.1, 4.1, 4.0], "rev-vdW-DF2": [4.2, 4.1, 4.1, 4.0], "optB88-vdW": [4.2, 4.1, 4.1, 4.0], "spread": [0.0, 0.0, 0.0, 0.0]}, "log10_rate_per_site_per_second": {"r²SCAN+rVV10": [-0.8, -0.7, -0.6, -0.6], "rev-vdW-DF2": [-1.3, -1.1, -1.0, -0.9], "optB88-vdW": [-3.1, -2.6, -2.2, -2.0], "spread": [2.3, 1.9, 1.6, 1.4]}}]}, "run_times": ["relaxations with a learned potential, and not DFT, 2 runs (69 atoms): 1 to 21 s each on one shared H100.", "anneals by molecular dynamics, and relaxations with a learned potential, and not DFT, 2 runs (69 atoms): 36 to 61 s each on one shared H100.", "search for poses with the learned potential PET-MAD-S 1.6.0 and D3 (69 atoms): 671 s on 16 vCPUs (AMD EPYC).", "r²SCAN+rVV10 relaxation in our DFT code, with the learned potential PET-MAD choosing the steps, 8 runs (64 to 69 atoms): 85 to 142 s each on 16 vCPUs (AMD EPYC).", "r²SCAN+rVV10 single point in our DFT code, with a search for lower electronic states, 8 runs (64 to 69 atoms): 430 to 606 s each on 16 vCPUs (AMD EPYC).", "r²SCAN+rVV10 relaxation of a molecule in our DFT code, with the learned potential PET-MAD choosing the steps (5 atoms): 25 s on 8 vCPUs (AMD EPYC).", "r²SCAN+rVV10 single point of a molecule in our DFT code, with a search for lower electronic states (5 atoms): 30 s on 8 vCPUs (AMD EPYC).", "search for the step's paths with the learned potential PET-MAD and D3(BJ) (69 atoms): 1,367 s on 16 vCPUs (AMD EPYC).", "r²SCAN+rVV10 search for saddles and their ends in our DFT code, with the learned potential PET-MAD choosing the steps (69 atoms): 2,874 s on 16 vCPUs (AMD EPYC).", "rev-vdW-DF2 single point of a molecule in our DFT code, with a search for lower electronic states (5 atoms): 24 s on 8 vCPUs (AMD EPYC).", "optB88-vdW single point of a molecule in our DFT code, with a search for lower electronic states (5 atoms): 24 s on 8 vCPUs (AMD EPYC).", "RPBE single point of a molecule in our DFT code, with a search for lower electronic states (5 atoms): 12 s on 8 vCPUs (AMD EPYC).", "rev-vdW-DF2 single point in our DFT code, with a search for lower electronic states, 2 runs (64 to 69 atoms): 237 to 441 s each on 16 vCPUs (AMD EPYC).", "optB88-vdW single point in our DFT code, with a search for lower electronic states, 2 runs (64 to 69 atoms): 236 to 388 s each on 16 vCPUs (AMD EPYC).", "RPBE single point in our DFT code, with a search for lower electronic states, 2 runs (64 to 69 atoms): 229 to 420 s each on 16 vCPUs (AMD EPYC).", "rev-vdW-DF2 single points on 4 structures in our DFT code, with a search for lower electronic states (69 atoms): 1,200 s on 16 vCPUs (AMD EPYC).", "optB88-vdW single points on 4 structures in our DFT code, with a search for lower electronic states (69 atoms): 937 s on 16 vCPUs (AMD EPYC).", "RPBE single points on 4 structures in our DFT code, with a search for lower electronic states (69 atoms): 864 s on 16 vCPUs (AMD EPYC).", "r²SCAN+rVV10 force constants by finite differences in our DFT code, 3 runs (69 atoms): 1,381 to 1,629 s each on 16 vCPUs (AMD EPYC).", "r²SCAN+rVV10 force constants by finite differences in our DFT code (5 atoms): 136 s on 8 vCPUs (Intel Xeon)."]}